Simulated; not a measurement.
{"formula": "BaNi(SO4)2", "space_group": "C2/m", "property": "infrared spectrum", "method": {"name": "r²SCAN+U (U = 2.4 eV on Ni), from the harmonic vibrations at Γ and the Born charges, with those charges from Berry phases, and with the electronic permittivity in HSE06", "program": "dft", "known_error": "In our tests of r²SCAN on 200 measured infrared and Raman lines of 41 crystals, half of the frequencies were within 1.6% and nine in ten within 7%, soft ones worst, but no intensity was compared with a measurement; none of those tests was on a magnet."}, "notes": ["In our tests HSE06's electronic permittivity was 5% below the measured one in MnO, and 7 to 25% below PBEsol+U's in four oxides.", "By symmetry, the optical modes are 9Ag + 6Bg, seen in Raman spectra alone; and 7Au + 11Bu, seen in infrared spectra alone.", "Only a few kinds of bond are examined in naming a mode's motion, so it may also stretch others.", "The magnetic order has less symmetry than the atoms, and the modes are averaged over its domains, so any splitting that it causes is left out.", "The lines are at their harmonic, transverse frequencies. Stability away from Γ wasn't calculated. Intensities are areas, averaged over directions and for a mole of the formula as it's written. A relative one has the largest as 100, and is null where symmetry forbids the line. Brackets give the direction of the field that is absorbed. Only the main shares of the kinetic energy are given.", "The remaining notes are on the crystal's structure and ground state.", "In our tests on oxides of divalent Mn or Ni, the gap in r²SCAN with a U was mostly too narrow, by up to 1.8 eV.", "r²SCAN+U can choose the wrong magnetic order, or give one to a crystal that really has none."], "structure": {"cell": {"a": 8.174, "b": 5.219, "c": 7.735, "beta": 95.56}, "sites": [["Ba", "2a", 0, 0, 0], ["Ni", "2c", 0, 0, 0.5], ["S", "4i", 0.375, 0, 0.7051], ["O", "4i", 0.2444, 0, 0.5641], ["O", "4i", 0.3157, 0, 0.8813], ["O", "8j", 0.02, 0.268, 0.3053]], "relaxed_in": "r²SCAN+U (U = 2.4 eV on Ni)", "starting_structure": "a calculated one from the Alexandria database"}, "values": {"infrared_active_lines": 18, "strongest_line_cm-1": 1055, "its_intensity_km_per_mol": 2293, "total_intensity_km_per_mol": 7444, "highest_polar_longitudinal_frequency_cm-1": 1291, "lines": [{"frequency_cm-1": 66, "symmetry": "Au (∥ b)", "relative_intensity": 3, "raman_active": false, "kinetic_energy": "O 48%, Ba 42%"}, {"frequency_cm-1": 67, "symmetry": "Bu (⊥ b)", "relative_intensity": 2, "raman_active": false, "kinetic_energy": "Ba 62%, O 17%"}, {"frequency_cm-1": 103, "symmetry": "Bg", "relative_intensity": null, "raman_active": true, "kinetic_energy": "O 99%", "motion": "turns SO₄ groups"}, {"frequency_cm-1": 108, "symmetry": "Au (∥ b)", "relative_intensity": 0, "raman_active": false, "kinetic_energy": "O 62%, Ni 20%, Ba 18%", "motion": "turns SO₄ groups"}, {"frequency_cm-1": 136, "symmetry": "Bu (⊥ b)", "relative_intensity": 5, "raman_active": false, "kinetic_energy": "O 56%, Ba 32%"}, {"frequency_cm-1": 146, "symmetry": "Ag", "relative_intensity": null, "raman_active": true, "kinetic_energy": "O 77%, S 23%", "motion": "shifts SO₄ groups"}, {"frequency_cm-1": 157, "symmetry": "Ag", "relative_intensity": null, "raman_active": true, "kinetic_energy": "O 69%, S 31%", "motion": "shifts SO₄ groups"}, {"frequency_cm-1": 161, "symmetry": "Bg", "relative_intensity": null, "raman_active": true, "kinetic_energy": "O 73%, S 27%", "motion": "shifts SO₄ groups"}, {"frequency_cm-1": 188, "symmetry": "Bu (⊥ b)", "relative_intensity": 2, "raman_active": false, "kinetic_energy": "O 40%, Ba 35%, Ni 21%"}, {"frequency_cm-1": 199, "symmetry": "Au (∥ b)", "relative_intensity": 4, "raman_active": false, "kinetic_energy": "O 86%", "motion": "turns SO₄ groups"}, {"frequency_cm-1": 233, "symmetry": "Bg", "relative_intensity": null, "raman_active": true, "kinetic_energy": "O 98%", "motion": "turns SO₄ groups"}, {"frequency_cm-1": 235, "symmetry": "Au (∥ b)", "relative_intensity": 12, "raman_active": false, "kinetic_energy": "Ni 51%, O 46%", "motion": "stretches Ni–O"}, {"frequency_cm-1": 246, "symmetry": "Bu (⊥ b)", "relative_intensity": 9, "raman_active": false, "kinetic_energy": "Ni 74%, O 18%"}, {"frequency_cm-1": 295, "symmetry": "Ag", "relative_intensity": null, "raman_active": true, "kinetic_energy": "O 83%, S 17%", "motion": "turns SO₄ groups"}, {"frequency_cm-1": 321, "symmetry": "Bu (⊥ b)", "relative_intensity": 7, "raman_active": false, "kinetic_energy": "Ni 55%, O 40%", "motion": "stretches Ni–O"}, {"frequency_cm-1": 439, "symmetry": "Ag", "relative_intensity": null, "raman_active": true, "kinetic_energy": "O 100%", "motion": "bends SO₄ groups"}, {"frequency_cm-1": 441, "symmetry": "Bu (⊥ b)", "relative_intensity": 2, "raman_active": false, "kinetic_energy": "O 98%", "motion": "bends SO₄ groups"}, {"frequency_cm-1": 482, "symmetry": "Au (∥ b)", "relative_intensity": 0, "raman_active": false, "kinetic_energy": "O 99%", "motion": "bends SO₄ groups"}, {"frequency_cm-1": 486, "symmetry": "Bg", "relative_intensity": null, "raman_active": true, "kinetic_energy": "O 100%", "motion": "bends SO₄ groups"}, {"frequency_cm-1": 584, "symmetry": "Bu (⊥ b)", "relative_intensity": 6, "raman_active": false, "kinetic_energy": "O 75%, S 25%", "motion": "bends SO₄ groups"}, {"frequency_cm-1": 590, "symmetry": "Ag", "relative_intensity": null, "raman_active": true, "kinetic_energy": "O 76%, S 24%", "motion": "bends SO₄ groups"}, {"frequency_cm-1": 595, "symmetry": "Bg", "relative_intensity": null, "raman_active": true, "kinetic_energy": "O 73%, S 27%", "motion": "bends SO₄ groups"}, {"frequency_cm-1": 597, "symmetry": "Au (∥ b)", "relative_intensity": 6, "raman_active": false, "kinetic_energy": "O 71%, S 28%", "motion": "bends SO₄ groups"}, {"frequency_cm-1": 661, "symmetry": "Bu (⊥ b)", "relative_intensity": 12, "raman_active": false, "kinetic_energy": "O 75%, S 24%", "motion": "bends SO₄ groups"}, {"frequency_cm-1": 671, "symmetry": "Ag", "relative_intensity": null, "raman_active": true, "kinetic_energy": "O 83%, S 17%", "motion": "bends SO₄ groups"}, {"frequency_cm-1": 995, "symmetry": "Bu (⊥ b)", "relative_intensity": 5, "raman_active": false, "kinetic_energy": "O 96%", "motion": "stretches S–O symmetrically"}, {"frequency_cm-1": 1002, "symmetry": "Ag", "relative_intensity": null, "raman_active": true, "kinetic_energy": "O 97%", "motion": "stretches S–O symmetrically"}, {"frequency_cm-1": 1047, "symmetry": "Bg", "relative_intensity": null, "raman_active": true, "kinetic_energy": "O 57%, S 43%", "motion": "stretches S–O antisymmetrically"}, {"frequency_cm-1": 1050, "symmetry": "Bu (⊥ b)", "relative_intensity": 76, "raman_active": false, "kinetic_energy": "O 57%, S 43%", "motion": "stretches S–O antisymmetrically"}, {"frequency_cm-1": 1055, "symmetry": "Au (∥ b)", "relative_intensity": 100, "raman_active": false, "kinetic_energy": "O 56%, S 44%", "motion": "stretches S–O antisymmetrically"}, {"frequency_cm-1": 1092, "symmetry": "Ag", "relative_intensity": null, "raman_active": true, "kinetic_energy": "O 57%, S 43%", "motion": "stretches S–O antisymmetrically"}, {"frequency_cm-1": 1205, "symmetry": "Bu (⊥ b)", "relative_intensity": 75, "raman_active": false, "kinetic_energy": "O 61%, S 39%", "motion": "stretches S–O antisymmetrically"}, {"frequency_cm-1": 1247, "symmetry": "Ag", "relative_intensity": null, "raman_active": true, "kinetic_energy": "O 58%, S 42%", "motion": "stretches S–O antisymmetrically"}]}, "ground_state": {"method": "r²SCAN+U", "program": "dft", "energy_above_hull_meV_per_atom": 16, "magnetic_order": "antiferromagnetic"}, "notes_on_the_results": {"notes": ["The Born charges, as means over directions and each element's atoms, are 2.74 for Ba, 2.35 for Ni, 3.75 for S and −1.57 for O. A line's dipole needn't follow from the mean Born charges, since their principal values run from −2.71 to −0.87 for O."]}, "run_times": {"this_property": ["r²SCAN+U finite-difference Γ-point phonons with their ground state (24 atoms, 45 k-points, spin-polarised): 14 min on 16 vCPUs (AMD EPYC).", "r²SCAN+U single point with Berry-phase polarisation, 37 runs (24 atoms, 45 k-points, spin-polarised): 12 to 27 s each on 16 vCPUs (AMD EPYC), summing to 13 min.", "HSE06 single point (24 atoms, 12 k-points, spin-polarised): 45 s on 16 vCPUs (AMD EPYC).", "HSE06 DFPT permittivity and Born charges with their ground state (24 atoms, 12 k-points, further k-points of its own for the field's response, spin-polarised): 3.6 min on 32 vCPUs (AMD EPYC).", "Together these used 9.3 vCPU-hours."]}}